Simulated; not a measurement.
{"formula": "Ho2OsB6", "space_group": "Pbam", "property": "relaxed structure and formation energy", "method": {"name": "r²SCAN", "program": "our DFT code", "known_error": "On compounds of trivalent lanthanides with 4f in the core in our tests, it missed measured volumes by 1.5% and five formation enthalpies by 0.1 eV per atom on average. Its competing phases and elements may have used any of our builds. Put on one zero, their energies agreed within 0.13 meV per atom in nine of ten, but about one magnetic run in fifty ended in another state."}, "notes": ["A learned potential took the relaxation's first steps, and DFT finished it. No distortion of lower symmetry was looked for, except any that an order of spins or orbitals brings, so the crystal may be unstable against one.", "The values with spin–orbit coupling rest on a further run, with no atom moved. All the others leave it out. The coupling's change in the states at the Fermi level is from a coarse mesh of k-points, which in our tests left it up to 0.06 per eV per atom off.", "The hull is built from a list of measured and predicted phases of these elements, in the same method. Most of those were relaxed by a learned potential and then loosely by DFT, which in a few left the potential's cell as it was.", "The states at the Fermi level are averaged over about 0.1 eV.", "A label such as Ho1 counts that element's sites, in the structure's order.", "Our list of phases has no other structure of this formula, so none was compared.", "Ho is calculated as trivalent, with its 4f electrons held in the core, so their moment and levels are left out. Its PAW file is pslibrary's, regenerated with an added f projector that was set by agreement with VASP.", "Holding 4f in the core leaves false steps in formation energy from one lanthanide to the next. The energy above the hull mostly cancels these steps. A frozen 4f shell overstates the lanthanides' contraction.", "Its values with spin–orbit coupling are our DFT code's without it, plus the changes that VASP finds in r²SCAN, since our DFT code can't add it with our PAW files that hold 4f electrons in the core."], "values": {"formation_energy_eV_per_atom": -0.757, "energy_above_hull_meV_per_atom": 0, "band_gap_eV": 0.0, "states_at_fermi_level_per_eV_per_atom": 0.07, "unenhanced_sommerfeld_coefficient_mJ_per_K2_per_mol_of_atoms": 0.16, "density_g_per_cm3": 10.22, "volume_Å3_per_atom": 10.56, "magnetic_order_without_4f_moments": "none", "formation_energy_with_spin_orbit_eV_per_atom": -0.752, "band_gap_with_spin_orbit_eV": 0.0, "states_at_fermi_level_with_spin_orbit_per_eV_per_atom": 0.07, "dimensions_of_bonding": 3, "is_polar": false, "nearest_neighbours_Å": {"B–B": 1.72, "Os–B": 2.33, "Ho–B": 2.59}, "neighbours": {"Ho1": "12 B (2 at 2.59, 2 at 2.60 and 8 at 2.61 Å), 2 Os at 2.85 and 2.86 Å and 6 Ho at 3.08 to 3.64 Å", "Ho2": "14 B at 2.71 to 2.80 Å, 3 Os (2 at 3.06 and 1 at 3.18 Å) and 5 Ho at 3.44 to 3.64 Å", "Os": "10 B at 2.33 to 2.40 Å and 5 Ho at 2.85 to 3.18 Å", "B1, B2, B5 and B6": "3 B at 1.72 to 1.86 Å, 2 Os at 2.33 to 2.38 Å and 4 Ho at 2.60 to 2.80 Å", "B3": "3 B (1 at 1.79, 1 at 1.81 and 1 at 2.13 Å, the nearest two 128° apart) and 6 Ho (4 at 2.61 and 2 at 2.72 Å)", "B4": "3 B (1 at 1.72, 1 at 1.78 and 1 at 1.79 Å), 2 Os at 2.40 Å and 4 Ho (2 at 2.59 and 2 at 2.76 Å)"}, "shortest_distances_of_other_pairs_Å": {"Os–Os": 3.64}, "lowest_mixture_of_other_formulas": [{"formula": "Ho3OsB7", "space_group": "Cmcm", "share_of_atoms": 0.489, "formation_energy_eV_per_atom": -0.732, "structure_is_by_analogy": true}, {"formula": "HoOsB4", "space_group": "Pbam", "share_of_atoms": 0.4, "formation_energy_eV_per_atom": -0.659, "structure_is_from": "the Materials Project"}, {"formula": "HoB4", "space_group": "P4/mbm", "share_of_atoms": 0.111, "formation_energy_eV_per_atom": -0.671, "structure_is_from": "the Materials Project"}], "energy_above_that_mixture_meV_per_atom": -61}, "structure": {"cell": {"a": 9.107, "b": 11.473, "c": 3.638}, "sites": [["Ho", "4g", 0.056, 0.1265, 0], ["Ho", "4g", 0.1783, 0.4139, 0], ["Os", "4g", 0.1373, 0.6786, 0], ["B", "4h", 0.017, 0.2869, 0.5], ["B", "4h", 0.0535, 0.5671, 0.5], ["B", "4h", 0.1103, 0.9694, 0.5], ["B", "4h", 0.1318, 0.8144, 0.5], ["B", "4h", 0.2094, 0.2331, 0.5], ["B", "4h", 0.2474, 0.5799, 0.5]], "relaxed_in": "r²SCAN", "before_relaxation": {"source": "a calculated one from the Materials Project", "space_group": "Pbam", "cell": {"a": 9.116, "b": 11.481, "c": 3.641}, "sites": [["Ho", "4g", 0.0558, 0.1266, 0], ["Ho", "4g", 0.1783, 0.4141, 0], ["Os", "4g", 0.1373, 0.6785, 0], ["B", "4h", 0.0168, 0.2869, 0.5], ["B", "4h", 0.0537, 0.5669, 0.5], ["B", "4h", 0.1102, 0.9694, 0.5], ["B", "4h", 0.1319, 0.8145, 0.5], ["B", "4h", 0.2091, 0.2332, 0.5], ["B", "4h", 0.2477, 0.5799, 0.5]]}}, "notes_on_the_results": {"notes": ["The formation energy is relative to hcp Ho (taken without spin, though weak 5d moments would lower that metal by about 20 meV per atom in r²SCAN with 4f frozen), hcp Os and α-rhombohedral B.", "The relaxed crystal is itself among the listed phases, one from the Materials Project, and the Materials Project or the COD lists a sample in its space group.", "No lower state came from starting with parallel spins."]}, "run_times": {"relaxation_and_ground_state": ["The learned potential PET-OMat, first guess at the structure, which DFT may not use (36 atoms): 8 s on 4 vCPUs (AMD EPYC).", "Our DFT code, r²SCAN single point, 5 runs (36 atoms): from 9 s (84 k-points, light settings) to 21 s (240 k-points) on 16 vCPUs (AMD EPYC), summing to 72 s.", "Our DFT code, r²SCAN relaxation (36 atoms, 108 k-points, 5 steps): 21 s on 16 vCPUs (AMD EPYC).", "Our DFT code, r²SCAN single point with band energies (36 atoms, 144 k-points, bands at 132 k-points): 35 s on 16 vCPUs (AMD EPYC)."]}}